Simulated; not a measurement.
{"formula": "SrNiC2", "space_group": "Amm2", "property": "relaxed structure and formation energy", "method": {"name": "r²SCAN", "program": "dft", "known_error": "On alloys and other crystals with few anions or none in our tests, it missed measured formation enthalpies by 0.05 eV per atom and volumes by 1.5% on average. Its competing phases and elements may have used any of our builds. Put on one zero, their energies agreed within 0.13 meV per atom in nine of ten, but about one magnetic run in fifty ended in another state."}, "notes": ["A learned potential took the relaxation's first steps, and DFT finished it. No distortion of lower symmetry was looked for, except any that an order of spins or orbitals brings, so the crystal may be unstable against one.", "The hull is built from a list of measured and predicted phases of these elements, in the same method. Most of those were relaxed by a learned potential and then loosely by DFT, which in a few left the potential's cell as it was.", "In our tests the cohesive energies of 22 transition metals missed by 0.4 eV per atom on average, and a compound carries its elements' errors in proportion.", "Our list of phases has no other structure of this formula, so none was compared.", "In an intermetallic compound, boride, carbide or silicide of a transition metal, the gap in r²SCAN can be too wide as well as too narrow."], "caution": "Some of these results are doubtful; see the notes after them.", "values": {"formation_energy_eV_per_atom": -0.188, "energy_above_hull_meV_per_atom": 0, "cohesive_energy_eV_per_atom": 5.61, "band_gap_eV": 0.18, "gap_is_direct": false, "least_direct_gap_eV": 0.48, "density_g_per_cm3": 5.04, "volume_Å3_per_atom": 14.03, "magnetic_order": "none", "dimensions_of_bonding": 3, "is_polar": true, "nearest_neighbours_Å": {"C–C": 1.33, "Ni–C": 1.99, "Sr–C": 2.82}, "neighbours": {"Sr": "8 C (4 at 2.82 and 4 at 2.85 Å)", "Ni": "4 C (2 at 1.99 and 2 at 2.01 Å) [NiC₄, flat, with angles of 39, 107, 108 and 146°]", "C": "1 C at 1.33 Å, 2 Ni at 1.99 and 2.01 Å and 4 Sr (2 at 2.82 and 2 at 2.85 Å)"}, "shortest_distances_of_other_pairs_Å": {"Sr–Ni": 3.07, "Sr–Sr": 3.82, "Ni–Ni": 3.82}, "lowest_mixture_of_other_formulas": [{"formula": "Sr3NiC6", "space_group": "P6_3/m", "share_of_atoms": 0.833, "formation_energy_eV_per_atom": -0.172, "structure_is_from": "our own calculations"}, {"formula": "Ni", "share_of_atoms": 0.167}], "energy_above_that_mixture_meV_per_atom": -44}, "structure": {"cell": {"a": 4.01, "b": 4.573, "c": 6.119}, "sites": [["Sr", "2a", 0, 0, 0], ["Ni", "2b", 0.5, 0, 0.3805], ["C", "4e", 0.5, 0.1452, 0.6871]], "relaxed_in": "r²SCAN", "before_relaxation": {"source": "a calculated one from the Alexandria database", "space_group": "Amm2", "cell": {"a": 4.027, "b": 4.606, "c": 6.152}, "sites": [["Sr", "2a", 0, 0, 0], ["Ni", "2b", 0.5, 0, 0.3782], ["C", "4e", 0.5, 0.1449, 0.6879]]}}, "notes_on_the_results": {"notes": ["With a gap as narrow as this crystal's, r²SCAN can put the wrong valley lowest, as it does in Ge.", "Through its 8 C, Sr shares faces with 2 Sr, edges with 4 Sr and 8 Ni, and corners with 8 Sr. Through its 4 C, Ni shares edges with 8 Sr, and corners with 4 Ni (Ni–C–Ni 146°).", "The formation energy is relative to fcc Sr (ferromagnetic in r²SCAN, unlike the real metal; the moments lower that metal by about 8 meV per Sr atom), ferromagnetic fcc Ni and graphite.", "The relaxed crystal is itself among the listed phases, one from Alexandria.", "No moments survive from a start with parallel spins.", "The band gap is indirect, from a point near k = (0.5, 0.12, 0) to the zone-boundary point k = (0.5, 0.5, 0.5). The least direct gap lies at a point near k = (0.5, 0.3, 0). Here k is in the reciprocal axes of the conventional cell."]}, "run_times": {"relaxation_and_ground_state": ["The learned potential PET-OMat, first guess at the structure, which DFT may not use (4 atoms): 10 s on 4 vCPUs (AMD EPYC).", "r²SCAN single point, 5 runs (4 atoms): from 4 s (192 k-points, light settings) to 9 s (720 k-points) on 4 vCPUs, summing to 35 s.", "r²SCAN relaxation (4 atoms, 384 k-points, 6 steps): 10 s on 4 vCPUs (AMD EPYC).", "r²SCAN single point with band energies, 3 runs (4 atoms, 384 k-points): from 7 s (bands at 35 k-points) to 14 s (bands at 358 k-points) on 4 vCPUs (AMD EPYC), summing to 28 s.", "Together these used 5.5 vCPU-minutes."]}}